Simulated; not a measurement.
{"formula": "K3YSb2Te6", "space_group": "C2/m", "property": "relaxed structure and formation energy", "method": {"name": "r²SCAN+rVV10", "program": "dft"}, "notes": ["A learned potential took the relaxation's first steps, and DFT finished it. No distortion of lower symmetry was looked for, except any that an order of spins or orbitals brings, so the crystal may be unstable against one.", "The values with spin–orbit coupling rest on a further run, with no atom moved. All the others leave it out.", "The hull is built from a list of measured and predicted phases of these elements, in the same method. Most of those were relaxed by a learned potential and then loosely by DFT, which in a few left the potential's cell as it was.", "In our tests the cohesive energies of 22 transition metals missed by 0.4 eV per atom on average, and a compound carries its elements' errors in proportion.", "A label such as K1 counts that element's sites, in the structure's order.", "The formation energy is relative to bcc K, hcp Y (ferromagnetic in r²SCAN+rVV10, unlike the real metal; the moments lower that metal by about 40 meV per Y atom), rhombohedral Sb and trigonal Te.", "Our list of phases has no other structure of this formula, so none was compared.", "The gap in r²SCAN+rVV10 is typically 20 to 30% too narrow, by our tests.", "With spin–orbit coupling a gap in r²SCAN+rVV10 is usually too narrow, so it needn't be nearer the real one than the gap without."], "structure": {"cell": {"a": 7.745, "b": 13.414, "c": 8.512, "beta": 107.65}, "sites": [["K", "2a", 0, 0, 0], ["K", "4g", 0, 0.3326, 0], ["Y", "2d", 0, 0.5, 0.5], ["Sb", "4h", 0, 0.1667, 0.5], ["Te", "4i", 0.2354, 0, 0.7096], ["Te", "8j", 0.237, 0.3327, 0.7091]], "relaxed_in": "r²SCAN+rVV10", "before_relaxation": {"source": "a calculated one from the Alexandria database", "space_group": "C2/m", "cell": {"a": 7.83, "b": 13.561, "c": 8.645, "beta": 107.55}, "sites": [["K", "2a", 0, 0, 0], ["K", "4g", 0, 0.3318, 0], ["Y", "2d", 0, 0.5, 0.5], ["Sb", "4h", 0, 0.1665, 0.5], ["Te", "4i", 0.2349, 0, 0.7064], ["Te", "8j", 0.2354, 0.333, 0.7056]]}}, "values": {"formation_energy_eV_per_atom": -0.961, "energy_above_hull_meV_per_atom": 2, "cohesive_energy_eV_per_atom": 3.27, "band_gap_eV": 1.65, "gap_is_direct": false, "least_direct_gap_eV": 1.81, "density_g_per_cm3": 4.79, "volume_Å3_per_atom": 35.11, "magnetic_order": "none", "formation_energy_with_spin_orbit_eV_per_atom": -0.951, "band_gap_with_spin_orbit_eV": 1.5, "least_direct_gap_with_spin_orbit_eV": 1.68, "dimensions_of_bonding": 3, "is_polar": false, "nearest_neighbours_Å": {"Sb–Te": 3.09, "Y–Te": 3.1, "K–Te": 3.48}, "neighbours": {"K1": "6 Te (2 at 3.49 and 4 at 3.50 Å) [KTe₆ octahedron, angles 79 to 101°]", "K2": "6 Te (2 at 3.48 and 4 at 3.50 Å) [KTe₆ octahedron, angles 79 to 101°]", "Y": "6 Te at 3.10 Å [YTe₆ octahedron]", "Sb": "6 Te at 3.09 Å [SbTe₆ octahedron]", "Te1": "2 Sb at 3.09 Å, 1 Y at 3.10 Å and 3 K (1 at 3.49 and 2 at 3.50 Å)", "Te2": "2 Sb at 3.09 Å, 1 Y at 3.10 Å and 3 K (1 at 3.48 and 2 at 3.50 Å)"}, "lowest_mixture_of_other_formulas": [{"formula": "KSbTe2", "space_group": "R-3m", "share_of_atoms": 0.667, "formation_energy_eV_per_atom": -0.611, "structure_is_by_analogy": true}, {"formula": "KYTe2", "space_group": "R-3m", "share_of_atoms": 0.333, "formation_energy_eV_per_atom": -1.666, "structure_is_from": "the Materials Project"}], "energy_above_that_mixture_meV_per_atom": 2}, "notes_on_the_results": {"notes": ["Through its 6 Te, Y shares edges with 6 Sb. Through its 6 Te, Sb shares edges with 3 Y and 3 Sb. That count leaves out K.", "The relaxed crystal is itself among the listed phases, one from Alexandria.", "No moments survive from a start with parallel spins.", "The band gap is indirect, from the zone-boundary point k = (0, 1, 0) to the zone-boundary point k = (0, 0, 0.5). The least direct gap lies at the zone-boundary point k = (0, 0, 0.5). Here k is in the reciprocal axes of the conventional cell."], "on_the_method": {"known_error": "On compounds with a large volume per atom in our tests, it missed measured formation enthalpies by 0.06 eV per atom and volumes by 1.7% on average. Its competing phases and elements may have used any of our builds. Put on one zero, their energies agreed within 0.13 meV per atom in nine of ten, but about one magnetic run in fifty ended in another state."}}, "run_times": {"relaxation_and_ground_state": ["The learned potential PET-MAD, first guess at the structure, which DFT may not use (12 atoms): 13 s on 4 vCPUs (AMD EPYC).", "r²SCAN+rVV10 single point, 2 runs (12 atoms): 8 s (18 k-points) and 21 s (3×3×3 k-mesh, spin-polarised) on 4 vCPUs (AMD EPYC).", "r²SCAN+rVV10 relaxation, 2 runs (12 atoms): 9 s (3×3×3 k-mesh, 5 steps) and 11 s (100 k-points, 2 steps) on 16 vCPUs (AMD EPYC).", "r²SCAN+rVV10 single point with band energies, 2 runs (12 atoms, 3×3×3 k-mesh): 10 s (bands at 81 k-points) and 14 s (bands at 67 k-points) on 16 vCPUs.", "r²SCAN+rVV10+SOC single point with band energies, 2 runs (12 atoms, 18 k-points): 11 s (bands at 10 k-points) and 13 s (with a search for the band edges over many further k-points) on 16 vCPUs (AMD EPYC).", "Together these used 21 vCPU-minutes."]}}